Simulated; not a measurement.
{"formula": "La2Zn2SbAsO2", "space_group": "P4mm", "property": "surface energy and band edges", "of": {"face": "(0 0 1)", "terminations": ["half a plane of Sb, with 2 Zn at 1.72 Å beneath it as cut", "half a plane of Sb, with La at 1.98 Å beneath it as cut"]}, "method": {"name": "r²SCAN on a slab, with HSE06 for the band edges that are marked so", "program": "dft", "known_error": "In our tests on ten faces, ionisation energies were on average 0.4 eV off in HSE06 and 0.8 in r²SCAN, and up to 1.1 and 1.7 too low (MgO), and seven faces' affinities 0.3 and 0.4 eV off on average, and up to 0.9 and 1.2; the surface energy is untested."}, "notes": ["The band edges given are the crystal's own.", "The surface stress is rough: in our test on one face of a metal, it went from 0.8 to 1.9 N/m with the mesh and the thickness.", "The cut leaves half of one plane on each side, and a face that ends in a whole plane can have very different values.", "The cut breaks 11.6 La–Sb (3.54 Å) and 11.6 Zn–Sb (2.70 Å) bonds per nm², for the two new faces together.", "The slab's two sides differ, so its energy and stress are their means, and any pair of numbers is in the order of the terminations.", "The slab is bare and stoichiometric. A learned potential (PET-OMat) chose its cut and starting positions, from which r²SCAN relaxed it, with its middle held. A reconstruction may have been missed.", "The remaining notes are on the crystal's structure and ground state.", "The ground state's two gaps alone don't show whether spin–orbit coupling has inverted the bands.", "With spin–orbit coupling a gap in r²SCAN is usually too narrow, unless the bands are inverted, so it needn't be nearer the real one than the gap without."], "caution": "Some of these results are doubtful; see the notes after them.", "values": {"mean_surface_energy_J_per_m2": 1.11, "ionisation_energy_eV": [5.15, 5.23], "electron_affinity_eV": [4.69, 4.77], "ionisation_energy_hse06_eV": [5.25, 5.2], "electron_affinity_hse06_eV": [4.39, 4.34], "work_function_eV": [5.15, 5.24], "mean_tensile_surface_stress_averaged_over_directions_N_per_m": 1.4, "outer_atoms_move_out_from_slab_middle_A": [{"Sb": -0.04}, {"Sb": -0.2}]}, "structure": {"cell": {"a": 4.158, "c": 9.367}, "sites": [["La", "1a", 0, 0, 0], ["La", "1b", 0.5, 0.5, 0.2537], ["Zn", "2c", 0.5, 0, 0.6485], ["Sb", "1a", 0, 0, 0.4647], ["As", "1b", 0.5, 0.5, 0.8113], ["O", "2c", 0.5, 0, 0.1279]], "relaxed_in": "r²SCAN", "starting_structure": "a calculated one from the Open Quantum Materials Database", "slab": {"atoms": 48, "thickness_A": 28.1, "surface_cell": {"a": 5.88, "b": 5.88, "gamma": 90.0}}}, "ground_state": {"method": "r²SCAN", "program": "dft", "energy_above_hull_meV_per_atom": 7, "magnetic_order": "none"}, "notes_on_the_results": {"notes": ["The slab has no gap, because its faces have states of their own or charge passes between them. Moments or a larger reconstruction could open a gap and lower the energy.", "HSE06 was run on a mesh that is coarse for a slab with no gap, so its band edges are less sure.", "The values leave out spin–orbit coupling, which takes the crystal's gap from 0.46 to 0.29 eV, and can move both band edges. If it inverts the bands, the real face may have states that cross the gap.", "Another cut of this face, which the learned potential puts about as low or lower, wasn't calculated to the end or failed a check.", "The remaining notes are on the crystal's structure and ground state.", "In r²SCAN, a gap as narrow as this crystal's is often half the real one, or less."]}, "run_times": {"this_property": ["The learned potential PET-OMat, first guess at the structure, which DFT may not use (8 atoms): 9 s on 4 vCPUs (AMD EPYC).", "The learned potential PET-OMat, screening and relaxations of candidate slabs, 3 runs (at most 128 atoms): from 32 s (1 face) to 4.8 min (13 faces) on 16 vCPUs (AMD EPYC), summing to 6.0 min.", "r²SCAN single point, 13 runs: from 23 s (24 atoms, 169 k-points, cell with vacuum) to 1.8 min (48 atoms, 100 k-points, cell with vacuum) on 16 vCPUs, summing to 12 min.", "r²SCAN single point, 10 runs: from 11 s (8 atoms, 196 k-points) to 2.1 min (24 atoms, 49 k-points, cell with vacuum) on 4 vCPUs (Intel Xeon), summing to 8.0 min.", "r²SCAN relaxation in a fixed cell, 7 runs (cell with vacuum): from 40 s (32 atoms, 49 k-points, 4 steps) to 2.0 min (48 atoms, 12 k-points, 7 steps) on 16 vCPUs (Intel Xeon), summing to 8.3 min.", "r²SCAN single point with band energies, 2 runs (21 k-points, bands at 21 k-points, cell with vacuum): 85 s (40 atoms) and 2.9 min (48 atoms) on 16 vCPUs (Intel Xeon).", "r²SCAN single point with band energies (8 atoms, 147 k-points, bands at 1 k-point): 15 s on 4 vCPUs (Intel Xeon).", "HSE06 single point, 4 runs: from 13 s (8 atoms, 147 k-points) to 3.0 min (32 atoms, 16 k-points, cell with vacuum) on 16 vCPUs (Intel Xeon), summing to 6.6 min.", "Together these used 11 vCPU-hours.", "These runs were for 4 cuts of its faces together."]}}